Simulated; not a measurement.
{"formula": "C12H6N4O2S", "space_group": "P-1", "property": "refractive index and optical absorption", "method": {"name": "r²SCAN+rVV10 by independent particles, moved to HSE06's gap, without excitons, local fields, phonons or spin–orbit coupling", "program": "dft", "known_error": "In our tests on three crystals of molecules or rare-gas atoms the refractive index was 6 to 9% too high, partly because their relaxed cells are denser than the measured ones."}, "notes": ["Local fields, which are strong in a molecule or a molecular ion, would lower the index most along its bonds, and can halve the birefringence, though they hardly changed a carbonate's.", "The onsets rest on HSE06's gap, which is too narrow in such crystals, and leave out excitons, which lower a real edge and so take back much of that error, or reverse it. In our two tests, that gap lay 0.3 and 0.4 eV above the measured edge of absorption.", "Coordinates of k are in the reciprocal axes of the conventional cell."], "caution": "The crystal's structure or ground state is in some doubt; see the notes after the results.", "structure": {"cell": {"a": 5.013, "b": 8.724, "c": 12.353, "alpha": 71.47, "beta": 87.76, "gamma": 87.41}, "sites": [["C", "2i", 0.0483, 0.2538, 0.048], ["C", "2i", 0.069, 0.025, 0.2605], ["C", "2i", 0.0774, 0.9064, 0.3773], ["C", "2i", 0.0902, 0.6987, 0.597], ["C", "2i", 0.0977, 0.3243, 0.4746], ["C", "2i", 0.1049, 0.2198, 0.5867], ["C", "2i", 0.1179, 0.9875, 0.8184], ["C", "2i", 0.1277, 0.8707, 0.9261], ["C", "2i", 0.2321, 0.2535, 0.13], ["C", "2i", 0.2693, 0.8227, 0.5529], ["C", "2i", 0.2783, 0.2446, 0.6691], ["C", "2i", 0.2828, 0.126, 0.7882], ["H", "2i", 0.0499, 0.3473, 0.9658], ["H", "2i", 0.1022, 0.6218, 0.6849], ["H", "2i", 0.2384, 0.421, 0.4467], ["H", "2i", 0.2716, 0.8811, 0.9865], ["H", "2i", 0.3775, 0.3475, 0.1119], ["H", "2i", 0.4251, 0.8432, 0.6053], ["O", "2i", 0.1633, 0.6597, 0.2229], ["O", "2i", 0.4229, 0.467, 0.8262], ["N", "2i", 0.2438, 0.1433, 0.2333], ["N", "2i", 0.2636, 0.9241, 0.4461], ["N", "2i", 0.4265, 0.3673, 0.6541], ["N", "2i", 0.4333, 0.1656, 0.8566], ["S", "2i", 0.4499, 0.6524, 0.2177]], "relaxed_in": "r²SCAN+rVV10", "starting_structure": "a measured one from the Crystallography Open Database"}, "values": {"refractive_index_at_long_wavelengths": 1.98, "electronic_permittivity": 3.92, "refractive_index_at_589_nm": 2.13, "refractive_index_at_589_nm_by_polarisation": {"at 47° from a": 1.64, "at 42° from c": 2.2, "at 43° from a": 2.46}, "birefringence_at_long_wavelengths": 0.654, "birefringence_at_589_nm": 0.821, "abbe_number": null, "onset_of_direct_absorption_at_1_per_μm_eV": 2.42, "onset_above_band_gap_eV": 0.08, "onset_of_direct_absorption_at_10_per_μm_eV": 3.41, "direct_absorption_at_589_nm_per_μm": 0, "efficiency_of_an_ideal_solar_cell_0.5_μm_thick_by_direct_absorption_percent": 13.0}, "ground_state": {"method": "r²SCAN+rVV10", "program": "dft", "energy_above_hull_meV_per_atom": 295, "magnetic_order": "none"}, "notes_on_the_results": {"notes": ["Every transition is moved up by 0.69 eV, which makes the least direct gap 2.37 eV, as in HSE06. The band gap in HSE06 is 2.34 eV, and without phonons nothing is absorbed between the two.", "The transition across r²SCAN+rVV10's least direct gap, at a point near k = (−0.48, 0.37, 0.37), is weak: its Kane energy 2|p|²/m is 0.05 eV, as a mean over polarisations. The first transition at that point whose mean Kane energy is 1 eV or more lies 1.00 eV higher.", "Some polarisation reaches 1 per μm at 2.38 eV, and at 2.66 eV all of them do, a spread of 0.28 eV. The first polarisation lies at 54° from b and the last at 14° from a, 81° apart.", "Up to 9 eV, the mean ε₂, smoothed by 0.1 eV, has 5 peaks, of which the lowest in energy and the most prominent are 0.68 at 2.7 eV, 5.2 at 3.7 eV, 5.1 at 4.5 eV and 2.6 at 6.0 eV.", "The mean index rises by 0.1929 from 656 to 486 nm, for an Abbe number of 5.8, which doesn't count, since the crystal absorbs at or near those wavelengths.", "Sunlight (AM1.5G) offers 8.3 mA/cm² above the band gap of 2.34 eV, of which a film 500 nm thick on a mirror, with no reflection at its front, absorbs 6.9. With only the radiative loss of a perfect absorber with that gap, a film's efficiency would be 13.0%.", "The remaining notes are on the crystal's structure and ground state.", "In our tests on crystals of molecules, so narrow a gap in r²SCAN+rVV10 was typically 25 to 40% narrower than HSE06's, which may itself be too narrow."]}, "run_times": {"this_property": ["HSE06 single point with band energies (50 atoms, 24 k-points, bands at 5 k-points): 90 s on 32 vCPUs (Intel Xeon).", "r²SCAN+rVV10 single point with independent-particle optics (50 atoms, 36 k-points, 18-point k-mesh for the optics, 215 bands, k·p interpolation between the k-points): 40 s on 16 vCPUs (AMD EPYC).", "r²SCAN+rVV10 single point with independent-particle optics (50 atoms, 36 k-points, 1 k-point for the optics, 66 empty bands): 21 s on 16 vCPUs (AMD EPYC).", "Together these used 64 vCPU-minutes."]}}